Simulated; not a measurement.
{"formula": "Mg5In4", "space_group": "P6_3/mcm", "property": "relaxed structure and formation energy", "method": {"name": "r²SCAN", "program": "dft", "known_error": "On alloys and other crystals with few anions or none in our tests, it missed measured formation enthalpies by 0.05 eV per atom and volumes by 1.5% on average. Its competing phases and elements may have used any of our builds. Put on one zero, their energies agreed within 0.13 meV per atom in nine of ten, but about one magnetic run in fifty ended in another state."}, "notes": ["A learned potential took the relaxation's first steps, and DFT finished it. No distortion of lower symmetry was looked for, except any that an order of spins or orbitals brings, so the crystal may be unstable against one.", "The hull is built from a list of measured and predicted phases of these elements, in the same method. Most of those were relaxed by a learned potential and then loosely by DFT, which in a few left the potential's cell as it was.", "The states at the Fermi level are averaged over about 0.1 eV.", "A label such as Mg1 counts that element's sites, in the structure's order.", "The formation energy is relative to hcp Mg and tetragonal In."], "structure": {"cell": {"a": 8.838, "c": 6.159}, "sites": [["Mg", "4d", "1/3", "2/3", 0], ["Mg", "6g", 0.3038, 0, 0.25], ["In", "2b", 0, 0, 0], ["In", "6g", 0.6333, 0, 0.25]], "relaxed_in": "r²SCAN", "before_relaxation": {"source": "a calculated one from the Alexandria database", "space_group": "P6_3/mcm", "cell": {"a": 8.985, "c": 6.155}, "sites": [["Mg", "4d", "1/3", "2/3", 0], ["Mg", "6g", 0.3048, 0, 0.25], ["In", "2b", 0, 0, 0], ["In", "6g", 0.6342, 0, 0.25]]}}, "values": {"formation_energy_eV_per_atom": -0.08, "energy_above_hull_meV_per_atom": 53, "cohesive_energy_eV_per_atom": 2.1, "band_gap_eV": 0.0, "states_at_fermi_level_per_eV_per_atom": 0.37, "unenhanced_sommerfeld_coefficient_mJ_per_K2_per_mol_of_atoms": 0.87, "density_g_per_cm3": 4.63, "volume_Å3_per_atom": 23.14, "magnetic_order": "none", "dimensions_of_bonding": 3, "is_polar": false, "nearest_neighbours_Å": {"Mg–In": 2.91, "In–In": 3.08, "Mg–Mg": 3.08}, "neighbours": {"Mg1": "8 Mg (2 at 3.08 and 6 at 3.45 Å) and 6 In at 3.20 Å", "Mg2": "7 In at 2.91 to 3.13 Å and 4 Mg at 3.45 Å", "In1": "8 In (2 at 3.08 and 6 at 3.59 Å) and 6 Mg at 3.09 Å", "In2": "9 Mg at 2.91 to 3.20 Å and 2 In at 3.59 Å"}, "lowest_mixture_of_other_formulas": [{"formula": "MgIn", "space_group": "P4/mmm", "share_of_atoms": 0.667, "formation_energy_eV_per_atom": -0.136, "structure_is_from": "the Materials Project"}, {"formula": "Mg2In", "space_group": "P-62m", "share_of_atoms": 0.333, "formation_energy_eV_per_atom": -0.13, "structure_is_from": "the Materials Project"}], "energy_above_that_mixture_meV_per_atom": 53}, "notes_on_the_results": {"notes": ["Another structure of this formula, one from Alexandria in space group I4/mmm, lies 15 meV per atom below the crystal. That structure has a formation energy of −0.095 eV per atom and 22.8 Å³ per atom, and is listed with 9 atoms in its primitive cell. On its own mesh of k-points, that structure's gap is zero in r²SCAN.", "No moments survive from a start with parallel spins."]}, "run_times": {"relaxation_and_ground_state": ["The learned potential PET-MAD, first guess at the structure, which DFT may not use (18 atoms): 13 s on 4 vCPUs (AMD EPYC).", "r²SCAN single point, 3 runs (18 atoms): from 15 s (96 k-points, light settings) to 48 s (36 k-points, spin-polarised) on 4 vCPUs (Intel Xeon), summing to 1.7 min.", "r²SCAN single point (18 atoms, 288 k-points): 15 s on 16 vCPUs (Intel Xeon).", "r²SCAN relaxation (18 atoms, 150 k-points, 5 steps): 10 s on 16 vCPUs (Intel Xeon).", "r²SCAN single point with band energies (18 atoms, 175 k-points, bands at 78 k-points): 11 s on 16 vCPUs (Intel Xeon).", "Together these used 17 vCPU-minutes."]}}